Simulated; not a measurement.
{"formula": "Ca2Bi2O7", "space_group": "Imma", "property": "point defect", "of": {"defect": "Ca vacancy", "site": ["Ca", "4c", 0.25, 0.25, 0.25]}, "method": {"name": "r²SCAN supercell at one k-point, searched from several starting structures in PBEsol, corrected for its size, and set against HSE06's band edges", "program": "VASP 6.6.1, with our DFT code for the band edges and the permittivity, and pydefect 0.10.1 for the correction"}, "notes": ["Each charge's spin was chosen at a k-point that splits degenerate levels, and in PBEsol unless another came close there, so a higher one may be the true one. Only the nearest neighbours are listed, so longer bonds may be left out."], "caution": "Some of these results are doubtful; see the notes after them.", "values": {"stable_charges": null, "transition_levels": null, "formation_energy_with_fermi_level_at_valence_band_top_eV": null, "formation_energy_with_fermi_level_in_mid_gap_eV": null}, "structure": {"cell": {"a": 7.655, "b": 10.629, "c": 7.642}, "sites": [["Ca", "4a", 0, 0, 0], ["Ca", "4c", 0.25, 0.25, 0.25], ["Bi", "4b", 0, 0, 0.5], ["Bi", "4d", 0.25, 0.25, 0.75], ["O", "4e", 0, 0.25, 0.8531], ["O", "8h", 0, 0.0971, 0.2641], ["O", "16j", 0.2177, 0.1182, 0.5525]], "relaxed_in": "r²SCAN", "starting_structure": "a guess, made by putting other elements into another crystal's structure, and relaxing or resizing it with learned potentials"}, "ground_state": {"method": "r²SCAN", "program": "our DFT code", "energy_above_hull_meV_per_atom": 0, "magnetic_order": "none"}, "notes_on_the_results": {"notes": ["By its imaginary polar vibration the perfect crystal would distort at 0 K, and these numbers are for the undistorted form.", "Charges from +4 to −2 were calculated, in a supercell of 88 atoms whose images lie 10.8 Å apart. There, at one mean-value k-point, away from Γ, VASP relaxed 53 defect structures with PBEsol, and then, with r²SCAN, the best at each charge that the defect held. A relaxation stops, often at its first step in the second functional, once it is predicted to gain under 4 meV more in the first or 8 meV in the second, and that gain is counted. One that runs out of steps may have up to 50 meV left. The size correction (after Kumagai and Oba) uses a static permittivity taken as 17 to over 200 by axis. In our DFT code's perturbation theory with r²SCAN a polar vibration is imaginary, at 75i cm⁻¹, so the crystal has no static permittivity of its own, and that vibration is taken as real and very soft. Of two sites it is on the one that is lowest at a charge of −2, by 0.44 eV in PBEsol. Its other charges were started only there, and on another site its levels may differ.", "The band edges are HSE06's, by our DFT code, 1.9 eV apart. Aligned by the mean electrostatic potential, HSE06's valence-band top lies 0.80 eV below r²SCAN's, and its conduction-band bottom 0.15 eV above r²SCAN's, whose gap is 0.95 eV with the supercell's settings. These values leave out spin–orbit coupling, which widens the ground state's gap by 0.04 eV. Unless it is said below, a deep level stays put while those edges move, so its depth changes by that edge's shift.", "The defect's levels aren't settled, since the perfect crystal itself gains by the distortion that the defect sets off.", "What follows is what came out all the same, and none of it is settled. Started from the distortion around one of the defect's states, the perfect supercell falls by 0.56 eV in PBEsol, and each state's energy may hold a gain of that kind. As the Fermi level rises through the gap, the defect's charge goes from +4 to +2, then +1, then −2. (+4/+2) isn't settled: at a charge of +3, the search for a trapped electron found only one that has at most a quarter of its orbital on any one atom, and whose depth this method can't give. Such a carrier can still be a small polaron that one atom shares with its neighbours. By r²SCAN or r²SCAN+rVV10, with the self-interaction taken out, most that we examined had over two thirds of their orbital on seven atoms. Whatever that state's energy, the charges +4 and +2 cross 1.05 eV above the valence-band top and 0.85 eV below the conduction-band bottom. The charge of +2 may not be stable at all, since the state at a charge of +3 may lie lower. (+2/+1) lies 1.55 eV above the valence-band top and 0.35 eV below the conduction-band bottom. (+1/−2) lies 1.58 eV above the valence-band top and 0.32 eV below the conduction-band bottom. It takes more than one electron at once (negative U), and there the charge 0 lies 0.14 eV higher and −1 lies 1.01 eV higher.", "At a charge of −2, its 8 nearest O (at first 2.51 to 2.71 Å away) move about 0.25 Å outwards. At a charge of +1, with one unpaired electron and 89% of the atoms' spin on two O, one O atom nearby moves 2.1 Å, and then has 1 O at 1.35 Å, while one other O atom moves 1.5 Å. At a charge of +2, with two unpaired electrons and 95% of the atoms' spin on two O, one O atom nearby moves 1.9 Å towards the site, and then has 1 O at 1.23 Å, while one other O atom moves 1.3 Å. At a charge of +4, one O atom nearby moves 3.0 Å, into the empty site, and then has 2 O at 1.40 to 1.55 Å, while one other O atom moves 1.7 Å, and 4 atoms have between them formed 3 O–O bonds of 1.40 to 1.55 Å.", "Formation energy, not settled: 1.72 eV with the Fermi level in mid-gap (−2.07 eV at the valence-band top and 2.52 eV at the conduction-band bottom), with a chemical potential, counted from the element at 0 K, of −6.40 eV for Ca, in equilibrium with solid Bi₄O₇ from the Materials Project and solid CaBiO₃ from OQMD. By these energies the crystal can't form from O₂ at 1000 K and 1 bar (−1.10 eV for O), so the growth that needs the least of that gas is taken, whether or not it is the best. Where the energy is below zero, the defect would form until it had moved the Fermi level.", "At a charge of +1 the defect can capture a hole from the valence-band top, which frees 1.55 eV. Its luminescence isn't settled, since its levels aren't, so these numbers are only for information. The atoms then rearrange, by 25.4 amu^½ Å in mass-weighted distance, and give 1.04 eV to phonons, so the emission peaks at 0.50 eV. Of that relaxation, 0.26 eV is the correction for the cell's size, mostly for the ions' polarisation beyond it. The motion and its forces are only those within the cell. An atom moves by 1.5 Å or more, so that distance is too long if a like site lies nearer. By the forces that set off that motion, the phonons' mean energy is 26 meV, and so the Huang–Rhys factor is 41. That makes the band 0.39 eV wide at half its height in the cold, and 0.57 eV at 300 K. The two states' parabolas cross 0.06 eV up, which is the classical barrier to capture without light. Any error in HSE06's gap passes into these energies.", "At a charge of +4 and +3 at least one starting structure didn't settle, or rearranged the whole cell, and is left out. At a charge of 0 or above, the vacancy's holes can bond the anions around it in many ways. So further starting structures brought those anions together, or moved one towards the empty site. The most promising new structures, if any, were also relaxed in r²SCAN, and count where it finds them clearly lower. A still lower one isn't ruled out.", "These further numbers aren't settled. A state at a charge of +3 isn't counted, since a carrier might trap itself more deeply. If it is counted, then by r²SCAN's own states, at +4, +3, +2, +1, 0, −1 and −2, the metastable (+4/+3) lies 0.57 eV below the conduction-band bottom. At a charge of +3 the search for a trapped electron found one that is bound by 0.73 eV, but only 20% of it lies on its leading atom. The distortion that traps the electron costs 0.61 eV, so that its light would peak at 0.56 eV.", "The remaining notes are on the crystal's structure and ground state.", "At its size, the gap in r²SCAN is typically 20 to 40% too narrow, by our tests, and can be under half the real one."], "on_the_method": {"known_error": "This sort of defect wasn't checked systematically, but donors' levels deeper than 0.1 eV were 0.4 eV from measured ones on average, and anion vacancies' 0.6 eV; formation energies were 0.5 eV off for Schottky and Frenkel pairs, nearly all in halides, and a like calculation of neutral oxygen vacancies was 0.8 eV off."}}, "run_times": {"this_property": ["Our DFT code, HSE06 single point with band energies (22 atoms, 48 k-points, bands at 1 k-point): 17 min on 16 vCPUs (AMD EPYC).", "Our DFT code, r²SCAN single point with band energies (22 atoms, 4×4×4 k-mesh, bands at 4 k-points): 13 s on 4 vCPUs (AMD EPYC).", "Our DFT code, r²SCAN DFPT Γ-point phonons, permittivity and Born charges with their ground state (22 atoms, 4×4×4 k-mesh, further k-points of its own for the field's response): 3.3 min on 16 vCPUs (AMD EPYC).", "pydefect, finite-size charge corrections, 58 runs: 3 to 11 s each on 4 vCPUs (AMD EPYC), summing to 3.5 min.", "Its runs, timed or not, include those on the perfect crystal, and any on an element, but not those behind its hull of competing phases."]}}